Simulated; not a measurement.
{"formula": "CdH2P2O7", "space_group": "C2/c", "property": "band gap", "method": {"name": "HSE06, without phonons or spin–orbit coupling, but for the values that name the coupling", "program": "dft"}, "structure": {"cell": {"a": 7.239, "b": 8.055, "c": 9.56, "beta": 100.89}, "sites": [["Cd", "4a", 0, 0, 0], ["H", "8f", 0.2083, 0.2922, 0.1481], ["P", "8f", 0.165, 0.3838, 0.6869], ["O", "4e", 0, 0.5261, 0.25], ["O", "8f", 0.0893, 0.2389, 0.599], ["O", "8f", 0.1885, 0.1732, 0.1767], ["O", "8f", 0.2453, 0.0224, 0.8823]], "relaxed_in": "r²SCAN", "starting_structure": "a guess, made by putting other elements into another crystal's structure, and relaxing or resizing it with learned potentials"}, "values": {"band_gap_eV": 6.51, "gap_type": "direct", "valence_top_at": "Γ", "conduction_bottom_at": "Γ", "least_direct_gap_eV": 6.51, "band_gap_with_spin_orbit_eV": 6.51}, "ground_state": {"method": "r²SCAN", "program": "dft", "energy_above_hull_meV_per_atom": 0, "band_gap_eV": 5.28, "magnetic_order": "none"}, "notes_on_the_results": {"notes": ["Spin–orbit coupling doesn't change the gap in r²SCAN on this structure, and so is taken not to change HSE06's."], "on_the_method": {"known_error": "In our tests on 19 crystals other than halides to which it gave over 6 eV, HSE06 missed the measured gap, mostly an edge of absorption, by 0.65 eV on average, and was usually too narrow."}}, "run_times": {"this_property": ["HSE06 single point with band energies (24 atoms, 30 k-points, bands at 5 k-points): 30 s on 16 vCPUs (Intel Xeon).", "r²SCAN+SOC single point with band energies (24 atoms, 45 k-points, with a search for the band edges over many further k-points): 30 s on 16 vCPUs (Intel Xeon).", "Together these used 16 vCPU-minutes.", "Of these, the runs added for a study of the band edges with spin–orbit coupling (methods run: r²SCAN+SOC) used 8.0 vCPU-minutes.", "A calculation may also rest on runs that weren't added for it."]}}